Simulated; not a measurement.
{"formula": "MgSO4", "space_group": "Cmcm", "property": "spin–orbit splittings at the band edges", "method": {"name": "r²SCAN with spin–orbit coupling", "program": "dft", "known_error": "In our tests on 11 semiconductors with no atom heavier than tellurium, r²SCAN's split-off energies were typically 5% under the measured ones (in Carrier and Wei, arXiv:cond-mat/0403409), while its gaps are usually too narrow, and its spin splittings have had only one test against measurement (Sakano et al., arXiv:1205.3005)."}, "notes": ["The bands, and so the gap, were made self-consistent with spin–orbit coupling, with no atom moved.", "The crystal has an inversion, which with time reversal keeps every level twofold, so no band's spins are split.", "Coordinates of k are in the reciprocal axes of the conventional cell.", "The remaining notes are on the crystal's structure and ground state.", "The gap in r²SCAN is typically 20 to 30% too narrow, by our tests."], "structure": {"cell": {"a": 5.183, "b": 7.9, "c": 6.464}, "sites": [["Mg", "4a", 0, 0, 0], ["S", "4c", 0, 0.3509, 0.25], ["O", "8f", 0, 0.2492, 0.0622], ["O", "8g", 0.2346, 0.4622, 0.25]], "relaxed_in": "r²SCAN", "starting_structure": "a measured one from the Crystallography Open Database"}, "values": {"r²SCAN_gap_without_the_coupling_eV": 6.59, "r²SCAN_gap_with_the_coupling_eV": 6.59, "valence_top_at": "zone-boundary point k = (0, 1, 0)", "conduction_bottom_at": "Γ", "valence_spin_splitting_meV": 0, "valence_spin_splitting_coefficient_α_eV_Å": 0, "conduction_spin_splitting_meV": 0, "conduction_spin_splitting_coefficient_α_eV_Å": 0}, "ground_state": {"method": "r²SCAN", "program": "dft", "energy_above_hull_meV_per_atom": 0, "magnetic_order": "none"}, "notes_on_the_results": {"notes": ["Without the coupling, neither edge is a threefold level that lies clear of the other bands, so no split-off energy is given."]}, "run_times": {"this_property": ["r²SCAN+SOC single point with band energies (12 atoms, 72 k-points, with a search for the band edges): 23 s on 16 vCPUs (AMD EPYC)."]}}